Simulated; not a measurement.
{"formula": "SrCa5O6", "space_group": "C2/m", "property": "point defect", "of": {"defect": "Ca vacancy", "site": ["Ca", "4g", 0, 0.3334, 0]}, "method": {"name": "r²SCAN supercell at one k-point, searched from several starting structures in PBEsol, corrected for its size, and set against HSE06's band edges", "program": "VASP 6.6.1, with our DFT code for the band edges and the permittivity, and pydefect 0.10.1 for the correction", "known_error": "This sort of defect wasn't checked systematically, but donors' levels deeper than 0.1 eV were 0.4 eV from measured ones on average, and anion vacancies' 0.6 eV, and localised holes were up to 0.8 eV too deep; formation energies were 0.5 eV off for Schottky and Frenkel pairs, nearly all in halides, and a like calculation of neutral oxygen vacancies was 0.8 eV off."}, "notes": ["At a charge of 0 or above, the vacancy's holes can bond the anions around it in many ways. So further starting structures brought those anions together, or moved one towards the empty site. The most promising new structures, if any, were also relaxed in r²SCAN, and count where it finds them clearly lower. A still lower one isn't ruled out.", "The remaining notes are on the crystal's structure and ground state.", "The gap in r²SCAN is typically 20 to 30% too narrow, by our tests."], "caution": "Some of these results are doubtful; see the notes after them.", "values": {"host_band_gap_eV": 5.19, "stable_charges": null, "transition_levels": [{"charges": "0/-1", "above_valence_band_eV": null, "below_conduction_band_eV": null}, {"charges": "-1/-2", "above_valence_band_eV": 1.39, "below_conduction_band_eV": 3.8, "kind": "hole localised at the defect"}], "formation_energy_with_fermi_level_at_valence_band_top_eV": {"+2": 3.69, "+1": 3.71, "0": null, "-1": 4.12, "-2": 5.51}, "formation_energy_with_fermi_level_in_mid_gap_eV": 0.32, "growth_for_these_energies": {"favours_the_defect": "most", "chemical_potentials_from_elements_at_0_K_eV": {"Ca": -5.34}, "in_equilibrium_with": ["the phases into which the crystal would decompose, in its place", "O₂ gas at 1000 K and 1 bar", "solid CaO from the Materials Project"]}, "opposite_growth": {"chemical_potentials_from_elements_at_0_K_eV": {"Ca": -0.49}, "in_equilibrium_with": ["the phases into which the crystal would decompose, in its place", "elemental Sr", "solid CaO from the Materials Project", "solid SrO from the Materials Project"], "adds_to_formation_energy_eV": 4.85}, "unpaired_electrons": {"-1": 1, "-2": 0}, "capture_of_a_carrier": {"charge_before": -1, "captures": "electron", "zero_phonon_line_eV": 3.8, "relaxation_energy_eV": 0.86, "mean_phonon_energy_meV": 49, "huang_rhys_factor": 17.6, "classical_barrier_to_nonradiative_capture_eV": 2.53, "emission_peak_if_radiative_eV": 2.94, "emission_width_at_300_K_eV": 0.56}}, "structure": {"cell": {"a": 5.954, "b": 10.314, "c": 5.949, "beta": 109.48}, "sites": [["Sr", "2a", 0, 0, 0], ["Ca", "2d", 0, 0.5, 0.5], ["Ca", "4g", 0, 0.3334, 0], ["Ca", "4h", 0, 0.1683, 0.5], ["O", "4i", 0.2582, 0, 0.7435], ["O", "8j", 0.2433, 0.3281, 0.7462]], "relaxed_in": "r²SCAN", "starting_structure": "a calculated one from the Alexandria database"}, "ground_state": {"method": "r²SCAN", "program": "our DFT code", "energy_above_hull_meV_per_atom": 19, "magnetic_order": "none"}, "notes_on_the_results": {"notes": ["Charges from +2 to −2 were calculated, in a supercell of 60 atoms whose images lie 9.7 Å apart. There, at one mean-value k-point, away from Γ, VASP relaxed 41 defect structures with PBEsol, and then, with r²SCAN, the best at each charge that the defect held. A relaxation stops, often at its first step in the second functional, once it is predicted to gain under 4 meV more in the first or 8 meV in the second, and that gain is counted. One that runs out of steps may have up to 50 meV left. The size correction (after Kumagai and Oba) uses a static permittivity of 15.3 to 15.6 by axis. Of three sites it is on the one that is lowest at a charge of −2, by 0.25 and 0.29 eV in PBEsol. Its other charges were started only there, and on another site its levels may differ.", "Aligned by the mean electrostatic potential, HSE06's valence-band top lies 0.73 eV below r²SCAN's, and its conduction-band bottom 0.38 eV above r²SCAN's, whose gap is 4.09 eV with the supercell's settings. Unless it is said below, a deep level stays put while those edges move, so its depth changes by that edge's shift.", "The level (0/−1) isn't given: a further hole may well be held like the one before it, but this method can't show how deeply. At the level (−1/−2) the hole is localised on a single O (one with 4 Ca and 1 Sr neighbours). Its energy is taken from the orbital that it empties, in the distorted cell with that orbital filled, since r²SCAN would spread it out, and moves with the valence-band top from r²SCAN to HSE06.", "At a charge of −2, its 6 nearest O (at first 2.42 Å away) move about 0.2 Å outwards. At a charge of +1, with one unpaired electron and 65% of the atoms' spin on two O, one O atom nearby moves 2.2 Å, into the empty site, and then has 1 O at 1.43 Å. At a charge of +2, one O atom nearby moves 2.0 Å, into the empty site, and then has 2 O at 1.49 Å. At a charge of −1 the defect has the localised hole. 76% of its orbital is on one O, with 7% on another O, 4.5 Å away. The first O's 4 bonds to Ca, of 2.28 to 2.39 Å, lengthen by between 0.06 and 0.11 Å, and its bond to Sr, of 2.44 Å, lengthens by 0.11 Å.", "These energies put the crystal 19 meV per atom above its competing phases of other formulas, which is within the functional's error, so it is taken as level with them, which narrows the chemical potentials' range or fixes them.", "At a charge of −1 the defect can capture an electron from the conduction-band bottom, which frees 3.80 eV. The atoms then move, by 1.7 amu^½ Å in mass-weighted distance, and give 0.86 eV to phonons, so the emission peaks at 2.94 eV. Of that relaxation, 0.39 eV is the correction for the cell's size, mostly for the ions' polarisation beyond it. The motion and its forces are only those within the cell. By the forces that set off that motion, the phonons' mean energy is 49 meV, and so the Huang–Rhys factor is 18. That makes the band 0.48 eV wide at half its height in the cold, and 0.56 eV at 300 K. The two states' parabolas cross 2.5 eV up, which is the classical barrier to capture without light. Any error in HSE06's gap passes into these energies. Stiff modes rule the phonons' mean energy, so the Huang–Rhys factor is a lower bound. In our tests in GaN, this method's emission peaks were 0.15 to 0.9 eV too low.", "These further numbers aren't settled. By r²SCAN's own states, at +2, +1, 0, −1 and −2, without the trapped one, (0/−1) lies 0.28 eV inside the valence band, and (+1/−1) lies 0.33 eV above the valence-band top.", "By this method a hole also traps itself in the perfect crystal, by 0.29 eV, so no more than the rest of its depth binds it to the defect. Whether a charge more positive than 0 is stable isn't known, since that turns on an energy that this method can't give.", "These numbers aren't settled, and are only for information. The charges that came out stable are +2, +1, −1 and −2. With the Fermi level at the valence-band top, the formation energy came out at 4.05 eV or less at a charge of 0. A bound isn't a run's energy, but that of the next charge with a weakly bound carrier added. Counted from the valence-band top, the runs put the level (+2/+1) at 0.02 eV and the level (+1/−1) at 0.20 eV.", "O₂ is taken as no richer than at 1000 K and 1 bar, and all else is at 0 K. With the Fermi level less than 2.44 eV below the conduction-band bottom its energy is below zero, so it would form until it had pushed the Fermi level back.", "Only the nearest neighbours are listed, so longer bonds may be left out. HSE06 often makes so wide a gap too narrow, by a few tenths of an eV or, in the widest, by over 2 eV, so levels may lie further from one edge or both than is given, and one just inside the true gap may be missed. The edges' error also passes into the formation energies of charged states, and of those with a shallow or localised carrier."]}, "run_times": {"this_property": ["Our DFT code, r²SCAN single point (12 atoms, 60 k-points): 9 s on 4 vCPUs (AMD EPYC).", "Our DFT code, HSE06 single point with band energies (12 atoms, 36 k-points, bands at 1 k-point): 34 s on 16 vCPUs (AMD EPYC).", "Our DFT code, r²SCAN single point with band energies (12 atoms, 5×5×5 k-mesh, bands at 4 k-points): 13 s on 4 vCPUs (AMD EPYC).", "Our DFT code, r²SCAN DFPT Γ-point phonons, permittivity and Born charges with their ground state (12 atoms, 60 k-points, further k-points of its own for the field's response): 26 s on 16 vCPUs (AMD EPYC).", "pydefect, finite-size charge corrections, 41 runs: 2 to 5 s each on 4 vCPUs, summing to 1.7 min.", "Its runs, timed or not, include those on the perfect crystal, and any on an element, but not those behind its hull of competing phases."]}}